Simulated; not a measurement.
{"formula": "CaSi2O5", "space_group": "C2/c", "property": "large polarons", "method": {"name": "r²SCAN, by Fröhlich's model and Feynman's solution of it, from the band masses, the Born charges and the vibrations at Γ", "program": "dft", "known_error": "In our tests on six simple semiconductors and halides, the electrons' coupling lay within 20% of the value that follows from measurements in five (listed by Devreese, arXiv:cond-mat/0004497) and was half of it in CuCl (whose measured phonon we took from memory), and holes, edges of d or f bands and compounds of Pb, Bi or Po weren't tested."}, "notes": ["Masses are in electron masses, at the polar phonons' energy from each band edge, and α is the Fröhlich coupling. The model leaves out short-range forces, which can trap a carrier whatever its α.", "Here k is in the reciprocal vectors of the cell that is given.", "The remaining notes are on the crystal's structure and ground state.", "The gap in r²SCAN is typically 20 to 30% too narrow, by our tests."], "caution": "Some of these results are doubtful; see the notes after them.", "values": {"electron_frohlich_coupling": 1.91, "electron_polaron_binding_meV": 176, "electron_polaron_mass_m_e": 0.68, "hole_frohlich_coupling": 4.96, "hole_polaron_binding_meV": 484, "hole_polaron_mass_m_e": null, "mean_longitudinal_polar_phonon_meV": 89}, "structure": {"cell": {"a": 6.355, "b": 8.393, "c": 6.561, "beta": 113.35}, "sites": [["Ca", "4e", 0, 0.3286, 0.25], ["Si", "4a", 0, 0, 0], ["Si", "4e", 0, 0.6858, 0.25], ["O", "4e", 0, 0.0593, 0.25], ["O", "8f", 0.0958, 0.2003, 0.6037], ["O", "8f", 0.1977, 0.4332, 0.9129]], "relaxed_in": "r²SCAN", "starting_structure": "a guess, made by putting other elements into another crystal's structure, and relaxing or resizing it with learned potentials"}, "ground_state": {"method": "r²SCAN", "program": "dft", "energy_above_hull_meV_per_atom": 61, "magnetic_order": "none"}, "notes_on_the_results": {"notes": ["ε∞ is 3.09 and ε₀ is 9.75, and 1/ε∞ − 1/ε₀, as a mean over directions, is 0.220. The longitudinal polar modes that screen most lie between 51 and 130 meV.", "Electrons, at Γ: the conductivity mass is 0.47, and α uses ⟨√m⟩² = 0.47. Summed over the polar modes, α is 1.91, and with a mean phonon of 90 meV the length √(ħ/2mω) is 9.5 Å. The polaron is bound by 176 meV, and its mass is 0.68.", "Holes, at a point near k = (0.43, 0, −0.19): the conductivity mass is 2.7, and α uses ⟨√m⟩² = 3.3. Summed over the polar modes, α is 4.96, and with a mean phonon of 91 meV the length √(ħ/2mω) is 3.6 Å. The polaron is bound by 484 meV, and its mass is 22. With the band's anisotropy, the coupling is taken to add to the polaron's mass as α = 6.27 would in a round band. By direction and band, the masses run from about 1.5 to 10 or more, so one mass stands for them only roughly. The polaron's mass counts as no value, since at so strong a coupling it rises steeply with any error in α, and the carrier may trap itself.", "The remaining notes are on the crystal's structure and ground state.", "The crystal's relaxation began in space group P-1 with 16 atoms in the primitive cell, and ended within 0.03 Å of the higher symmetry of space group C2/c."]}, "run_times": {"this_property": ["r²SCAN DFPT Γ-point phonons, permittivity and Born charges with their ground state (16 atoms, 72 k-points, further k-points of its own for the field's response): 49 s on 16 vCPUs (Intel Xeon).", "r²SCAN single point with band energies, 2 runs (16 atoms, 72 k-points): 10 s (bands at 189 k-points) and 14 s (bands at 393 k-points) on 16 vCPUs (Intel Xeon).", "r²SCAN single point with band energies (16 atoms, 72 k-points, bands at 1 k-point): 10 s on 4 vCPUs (Intel Xeon).", "Together these used 20 vCPU-minutes."]}}